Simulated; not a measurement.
{"formula": "CsCuCo2Cl8", "space_group": "R-3", "property": "relaxed structure and formation energy", "method": {"name": "r²SCAN+U+rVV10 (U = 2.3 eV on Co)", "program": "dft", "known_error": "On oxides and halides with a U in our tests, it missed measured formation enthalpies by 0.03 eV per atom and volumes by 2% on average. Its competing phases and elements may have used any of our builds. Put on one zero, their energies agreed within 0.13 meV per atom in nine of ten, but about one magnetic run in fifty ended in another state."}, "notes": ["The hull is built from a list of measured and predicted phases of these elements, in the same method. Most of those were relaxed by a learned potential and then loosely by DFT, which in a few left the potential's cell as it was.", "The energies of the metals with a U, and of O₂, F₂ and Cl₂, each have a shift that is fitted to measured formation enthalpies.", "A label such as Cl1 counts that element's sites, in the structure's order.", "The formation energy is relative to bcc Cs, fcc Cu, Co's fitted energy and Cl₂'s fitted energy.", "Our list of phases has no other structure of this formula, so none was compared.", "r²SCAN binds monovalent Cu in halides too weakly against divalent Cu and the metal, by 0.3 to 0.5 eV for each Cu atom in our tests against measurement. So it makes the real CuCl, CuBr and CuI unstable, and halides with less Cu too stable.", "r²SCAN+U+rVV10 can choose the wrong magnetic order, or give one to a crystal that really has none."], "caution": "Some of these results are doubtful; see the notes after them.", "values": {"formation_energy_eV_per_atom": -1.055, "energy_above_hull_meV_per_atom": 74, "band_gap_eV": 0.26, "gap_is_direct": false, "least_direct_gap_eV": 0.45, "density_g_per_cm3": 3.37, "volume_Å3_per_atom": 24.53, "magnetic_order": "ferrimagnetic", "kind_of_order_is_decided_in_this_method": false, "net_moment_μB_per_formula_unit": 4.0, "dimensions_of_bonding": 3, "is_polar": false, "nearest_neighbours_Å": {"Co–Cl": 2.21, "Cu–Cl": 2.36, "Cs–Cl": 3.57}, "neighbours": {"Cs": "12 Cl (6 at 3.57 and 6 at 3.72 Å) [CsCl₁₂ cuboctahedron]", "Cu": "6 Cl at 2.36 Å [CuCl₆ octahedron]", "Co": "4 Cl (1 at 2.21 and 3 at 2.28 Å) [CoCl₄ tetrahedron, angles 105 to 114°]", "Cl1": "1 Co at 2.21 Å and 3 Cs at 3.57 Å", "Cl2": "1 Co at 2.28 Å, 1 Cu at 2.36 Å (Co–Cl–Cu 122°) and 1 Cs at 3.72 Å"}, "lowest_mixture_of_other_formulas": [{"formula": "CoCl2", "space_group": "R-3m", "share_of_atoms": 0.417, "formation_energy_eV_per_atom": -1.06, "structure_is_from": "the Materials Project"}, {"formula": "Cs2CuCl7", "space_group": "I4/mmm", "share_of_atoms": 0.278, "formation_energy_eV_per_atom": -1.228, "structure_is_by_analogy": true}, {"formula": "CuCl2", "space_group": "C2/m", "share_of_atoms": 0.167, "formation_energy_eV_per_atom": -0.73, "structure_is_from": "the Materials Project"}, {"formula": "CsCoCl3", "space_group": "P6_3/mmc", "share_of_atoms": 0.139, "formation_energy_eV_per_atom": -1.615, "structure_is_from": "the Materials Project"}], "energy_above_that_mixture_meV_per_atom": 74}, "structure": {"cell": {"a": 6.166, "c": 26.819}, "sites": [["Cs", "3a", 0, 0, 0], ["Cu", "3b", 0, 0, 0.5], ["Co", "6c", 0, 0, 0.2395], ["Cl", "6c", 0, 0, 0.3218], ["Cl", "18f", 0.0304, 0.3476, 0.1157]], "relaxed_in": "r²SCAN+U+rVV10 (U = 2.3 eV on Co)", "before_relaxation": {"source": "a calculated one from the Alexandria database", "space_group": "R-3", "cell": {"a": 6.328, "c": 28.8}, "sites": [["Cs", "3a", 0, 0, 0], ["Cu", "3b", 0, 0, 0.5], ["Co", "6c", 0, 0, 0.2392], ["Cl", "6c", 0, 0, 0.3153], ["Cl", "18f", 0.0099, 0.3535, 0.1163]]}}, "notes_on_the_results": {"notes": ["DFT reaches this structure both by itself and after a learned potential has taken the relaxation's first steps. No distortion of lower symmetry was looked for, except any that an order of spins or orbitals brings, so the crystal may be unstable against one.", "Through its 6 Cl, Cu shares corners with 6 Co. Through its 4 Cl, Co shares corners with 3 Cu. That count leaves out Cs.", "The magnetic order is undecided, since the lowest states are too close to rank with confidence.", "The gap depends on the order: in r²SCAN+U+rVV10 and on the same k-points, another state, with opposed spins and no net moment, has a gap that is 0.06 eV wider.", "Occupations of the d shells' natural orbitals, out of 1 for each spin, with U = 2.3 eV on Co: Co, majority 1.00 × 2, 0.98 × 3 and minority 0.99 × 2, 0.14, 0.11 × 2.", "The electrons with a U may settle in several states, and this is the lowest that a search found in this cell.", "The band gap runs from the top of the valence bands at the zone-boundary point k = (0, 0, 1.5) in the minority spin to the bottom of the conduction bands at the zone-boundary point k = (0, 0.5, 1) in the other. The least direct gap within one spin lies at a point near k = (0.48, −0.17, 1). Here k is in the reciprocal axes of the conventional cell.", "The crystal has moments on Cu, which has no U, and in our tests on such compounds so narrow a gap in r²SCAN+U+rVV10 was typically a seventh of HSE06's."]}, "run_times": {"relaxation_and_ground_state": ["The learned potential PET-OMat, first guess at the structure, which DFT may not use (12 atoms): 10 s on 4 vCPUs (AMD EPYC).", "r²SCAN+U+rVV10 single point, 12 runs (12 atoms, spin-polarised): from 10 s to 87 s (both of those: 32 k-points) on 4 vCPUs (Intel Xeon), summing to 4.0 min.", "r²SCAN+U+rVV10 single point, 20 runs (spin-polarised): from 8 s (12 atoms, 64 k-points, light settings) to 35 s (24 atoms, 32 k-points, light settings) on 16 vCPUs (Intel Xeon), summing to 6.7 min.", "r²SCAN+U+rVV10 search for the lowest filling of the orbitals, 3 runs (12 atoms, 16 k-points, spin-polarised, light settings): 35 s to 2.4 min each on 4 vCPUs (Intel Xeon), summing to 4.6 min.", "r²SCAN+U+rVV10 single point, 6 runs (12 atoms): from 21 s (49 k-points, light settings) to 5.0 min (32 k-points, spin-polarised) on 4 vCPUs (Intel Xeon), summing to 16 min.", "r²SCAN+U+rVV10 relaxation, 6 runs (spin-polarised): from 9 s (12 atoms, 32 k-points, 2 steps) to 28 s (24 atoms, 49 k-points, 5 steps) on 16 vCPUs (Intel Xeon), summing to 2.0 min.", "r²SCAN+U+rVV10 single point with band energies, 3 runs (12 atoms, 196 k-points, spin-polarised): from 19 s (bands at 50 k-points) to 25 s (bands at 19 k-points) on 16 vCPUs (Intel Xeon), summing to 65 s.", "Together these used 4.3 vCPU-hours."]}}